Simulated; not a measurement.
{"formula": "C3H3F3N4", "space_group": "P2_1/c", "property": "band gap", "method": {"name": "HSE06, without phonons or spin–orbit coupling, but for the values that name the coupling", "program": "dft", "known_error": "In our tests on crystals of molecules or rare-gas atoms, HSE06's gap was 2 to 4.6 eV narrower than our G₀W₀'s and 3.8 narrower than one measured band gap, though 0.3 above one edge of absorption."}, "structure": {"cell": {"a": 8.345, "b": 9.549, "c": 6.494, "beta": 89.83}, "sites": [["C", "4e", 0.0514, 0.1732, 0.2021], ["C", "4e", 0.1929, 0.6674, 0.2197], ["C", "4e", 0.3527, 0.6081, 0.1682], ["H", "4e", 0.0502, 0.0972, 0.7276], ["H", "4e", 0.2304, 0.0361, 0.1611], ["H", "4e", 0.2905, 0.2065, 0.181], ["N", "4e", 0.0047, 0.6954, 0.7767], ["N", "4e", 0.0678, 0.5826, 0.2638], ["N", "4e", 0.1625, 0.6979, 0.723], ["N", "4e", 0.2023, 0.1388, 0.1439], ["F", "4e", 0.3367, 0.5011, 0.0341], ["F", "4e", 0.4282, 0.5546, 0.334], ["F", "4e", 0.4502, 0.7043, 0.0853]], "relaxed_in": "r²SCAN+rVV10", "starting_structure": "a measured one from the Crystallography Open Database"}, "values": {"band_gap_eV": 5.42, "gap_type": "direct", "valence_top_at": "Γ", "conduction_bottom_at": "Γ", "least_direct_gap_eV": 5.42, "band_gap_with_spin_orbit_eV": 5.42}, "ground_state": {"method": "r²SCAN+rVV10", "program": "dft", "energy_above_hull_meV_per_atom": 190, "band_gap_eV": 4.4, "magnetic_order": "none"}, "notes_on_the_results": {"notes": ["Spin–orbit coupling doesn't change the gap in r²SCAN on this structure, and so is taken not to change HSE06's.", "The remaining notes are on the crystal's structure and ground state.", "Its volume ends 7% smaller than in the measured structure from which it began. The calculation leaves out thermal and zero-point expansion."]}, "run_times": {"this_property": ["HSE06 single point with band energies (52 atoms, 12 k-points, bands at 6 k-points): 57 s on 16 vCPUs (Intel Xeon).", "r²SCAN single point, 2 runs (52 atoms): 6 s (24 k-points) and 14 s (72 k-points) on 16 vCPUs (AMD EPYC).", "r²SCAN single point with band energies, 2 runs (52 atoms, 24 k-points): 8 s (bands at 5 k-points) and 23 s (bands at 73 k-points) on 16 vCPUs.", "r²SCAN+SOC single point with band energies (52 atoms, 24 k-points, with a search for the band edges over many further k-points): 76 s on 16 vCPUs (Intel Xeon).", "Together these used 49 vCPU-minutes.", "Of these, the runs added for a study of the band edges with spin–orbit coupling (methods run: r²SCAN, r²SCAN+SOC) used 34 vCPU-minutes.", "A calculation may also rest on runs that weren't added for it."]}}